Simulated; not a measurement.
{"formula": "Eu2YbCoC4", "space_group": "C2/m", "property": "magnetic ground state among collinear orders", "method": {"name": "r²SCAN", "program": "dft", "known_error": "On metals of V to Ni other than oxides and halides in our tests, it told rightly whether a magnet has a net moment or is an antiferromagnet in 82 of 96, made strong magnets' net moments 14% too large on average, and gave moments to 13 of 22 that have no magnetic order. Its competing phases and elements may have used any of our builds. Put on one zero, their energies agreed within 0.13 meV per atom in nine of ten, but about one magnetic run in fifty ended in another state."}, "notes": ["The moments are spins alone, and a site's is that within a sphere whose radius is about 0.4 of its atom's shortest bond.", "A label such as C1 counts that element's sites, in the structure's order.", "The values with spin–orbit coupling rest on a further run, with no atom moved and the spins started along c. All the others leave it out.", "Plain r²SCAN's moments in the antiferromagnetic metals that we tested were about right where the measured ones are large, but 1 to 2 μB too high where those are about 2 μB or less. Plain r²SCAN also gives moments, small or large, to many metals that have no magnetic order."], "caution": "Some of these results are doubtful; see the notes after them.", "values": {"magnetic_order": "antiferromagnetic", "kind_of_order_is_decided_in_this_method": false, "net_moment_μB_per_formula_unit": 0.0, "site_moments_μB": {"Eu": [6.63, -6.63], "Yb": [0.25, -0.25], "Co": [0.64, -0.64], "C1": [0.04, -0.04, 0.01, -0.01]}, "with_spin_orbit": {"sizes_of_spin_moments_μB": {"Eu": 6.59, "Yb": 0.19, "Co": 0.58}}, "without_it_on_the_same_k_points": {"sizes_of_spin_moments_μB": {"Eu": 6.63, "Yb": 0.25, "Co": 0.63}}, "list_of_orders": [{"order": "the ground state's order (spins opposed in none of the Co–Co pairs at 4.20 Å, none of the Eu–Eu pairs at 3.69 Å, all at 5.82 Å and half of the Co–Eu pairs at 3.43 Å)", "energy_meV_per_magnetic_atom": -2.9}, {"order": "parallel spins (0.5 μB on Co)", "energy_meV_per_magnetic_atom": 0}, {"order": "Co opposed to Eu (spins opposed in none of the Co–Co pairs at 4.20 Å, none of the Eu–Eu pairs at 3.69 Å, none at 5.82 Å and all of the Co–Eu pairs at 3.43 Å)", "energy_meV_per_magnetic_atom": 1.5}]}, "structure": {"cell": {"a": 16.503, "b": 3.638, "c": 4.235, "beta": 97.74}, "sites": [["Eu", "4i", 0.1744, 0, 0.7182], ["Yb", "2a", 0, 0, 0], ["Co", "2d", 0, 0.5, 0.5], ["C", "4i", 0.3329, 0, 0.7702], ["C", "4i", 0.4057, 0, 0.6775]], "relaxed_in": "r²SCAN", "starting_structure": "a calculated one from the Open Quantum Materials Database"}, "ground_state": {"method": "r²SCAN", "program": "dft", "energy_above_hull_meV_per_atom": 42}, "notes_on_the_results": {"notes": ["By their coarse meshes of k-points, the list's energies can be several meV off.", "r²SCAN puts Eu's filled 4f levels too high, which narrows the gap of a compound of divalent Eu or closes it, and its volume can be 5% too small. It also binds trivalent Eu too weakly, by about 0.6 eV for each Eu atom beyond its usual error, in our test against measurement. r²SCAN binds trivalent Yb too weakly, by about 0.6 eV for each Yb atom beyond its usual error, and divalent YbCl₂ by 0.4, in our tests against measurement. It also puts Yb's filled 4f levels too high, which narrows the gap of a compound of divalent Yb or closes it. r²SCAN puts the magnetic metals Cr, Fe and Co too low in energy beside many of their compounds, so one that has been made can seem unstable, most of all where that element is among its competing phases.", "The magnetic order is undecided, since the lowest states are too close to rank with confidence. One of them has a net moment of 13.5 μB per formula unit, and the values are for another. Co spins are parallel out to 8.42 Å, and opposed in all of the Co–Co pairs at 8.45 Å and in none at 8.47 Å. Eu spins are parallel out to 5.58 Å, and opposed in all of the Eu–Eu pairs at 5.80 Å and in none at 6.33 Å. The spins form (100) layers 2.5 to 2.9 Å apart, three up and three down.", "This is the lowest state found from 15 collinear starts. The list's distances and energies, per Eu or Co atom, are from rougher runs with fewer k-points, on the structure relaxed from parallel spins. With the two compared states relaxed and with the full k-points, this state lies 3.9 meV per Eu or Co atom below parallel spins. The list leaves out further states, from +8.2 up.", "In its magnetic order, a distortion shifts atoms by up to 0.01 Å, which is averaged out in the structure that is given.", "Spin–orbit coupling takes the ground state's density of states at the Fermi level from 0.58 to 1.02 per eV per atom. So large a change may come from a sharp peak, and is then unreliable."]}}